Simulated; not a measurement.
{"formula": "Co2Pt3Zn", "space_group": "P4/mmm", "property": "relaxed structure and formation energy", "method": {"name": "r²SCAN", "program": "our DFT code", "known_error": "On magnetic metals in our tests, it missed measured formation enthalpies by 0.08 eV per atom and volumes by 2% on average. Its competing phases and elements may have used any of our builds. Put on one zero, their energies agreed within 0.13 meV per atom in nine of ten, but about one magnetic run in fifty ended in another state."}, "notes": ["A learned potential took the relaxation's first steps, and DFT finished it. No distortion of lower symmetry was looked for, except any that an order of spins or orbitals brings, so the crystal may be unstable against one.", "The values with spin–orbit coupling rest on a further run, with no atom moved and the spins started along c. All the others leave it out. In our tests on six compounds, our DFT code and VASP differed by 0.01 eV per atom on average in the coupling's effect on the formation energy.", "The hull is built from a list of measured and predicted phases of these elements, in the same method. Most of those were relaxed by a learned potential and then loosely by DFT, which in a few left the potential's cell as it was.", "In our tests the cohesive energies of 22 transition metals missed by 0.4 eV per atom on average, and a compound carries its elements' errors in proportion.", "The states at the Fermi level are averaged over about 0.1 eV.", "A label such as Pt1 counts that element's sites, in the structure's order.", "The formation energy is relative to ferromagnetic fcc Co (lower in r²SCAN than its usual form), fcc Pt and hcp Zn.", "Our list of phases has no other structure of this formula, so none was compared.", "r²SCAN puts the magnetic metals Cr, Fe and Co too low in energy beside many of their compounds, so one that has been made can seem unstable, most of all where that element is among its competing phases. In our tests, the formation energies of CoSb, Co₂P, Zr₂Co, HfCo₂, FeGe, FeSi and Cr₃Si lay about 0.1 to 0.2 eV per atom above measured ones, but those of Pt's alloys with Cr or Fe (CrPt₃, FePt, FePt₃ and Fe₃Pt) lay about as far below.", "r²SCAN can give a metal moments that are too large, or that the real one lacks, and can choose the wrong order."], "structure": {"cell": {"a": 2.732, "c": 10.969}, "sites": [["Co", "2g", 0, 0, 0.167], ["Pt", "1c", 0.5, 0.5, 0], ["Pt", "2h", 0.5, 0.5, 0.3312], ["Zn", "1b", 0, 0, 0.5]], "relaxed_in": "r²SCAN", "before_relaxation": {"source": "a calculated one from the Alexandria database", "space_group": "P4/mmm", "cell": {"a": 2.748, "c": 11.061}, "sites": [["Co", "2g", 0, 0, 0.1657], ["Pt", "1c", 0.5, 0.5, 0], ["Pt", "2h", 0.5, 0.5, 0.3276], ["Zn", "1b", 0, 0, 0.5]]}}, "values": {"formation_energy_eV_per_atom": -0.284, "energy_above_hull_meV_per_atom": 19, "cohesive_energy_eV_per_atom": 4.94, "band_gap_eV": 0.0, "states_at_fermi_level_per_eV_per_atom": 0.55, "unenhanced_sommerfeld_coefficient_mJ_per_K2_per_mol_of_atoms": 1.3, "density_g_per_cm3": 15.58, "volume_Å3_per_atom": 13.65, "magnetic_order": "ferromagnetic", "kind_of_order_is_decided_in_this_method": true, "net_moment_μB_per_formula_unit": 4.96, "formation_energy_with_spin_orbit_eV_per_atom": -0.266, "band_gap_with_spin_orbit_eV": 0.0, "states_at_fermi_level_with_spin_orbit_per_eV_per_atom": 0.57, "dimensions_of_bonding": 3, "is_polar": false, "nearest_neighbours_Å": {"Co–Pt": 2.64, "Pt–Zn": 2.68}, "neighbours": {"Co": "8 Pt (4 at 2.64 and 4 at 2.66 Å) and 4 Co at 2.73 Å [cuboctahedron]", "Pt1": "8 Co at 2.66 Å and 4 Pt at 2.73 Å [cuboctahedron]", "Pt2": "4 Co at 2.64 Å, 4 Zn at 2.68 Å and 4 Pt at 2.73 Å [cuboctahedron]", "Zn": "8 Pt at 2.68 Å and 4 Zn at 2.73 Å [cuboctahedron]"}, "shortest_distances_of_other_pairs_Å": {"Co–Zn": 3.65}, "lowest_mixture_of_other_formulas": [{"formula": "CoPt2", "space_group": "I4/mmm", "share_of_atoms": 0.4, "formation_energy_eV_per_atom": -0.152, "structure_is_from": "Alexandria"}, {"formula": "PtZn", "space_group": "P4/mmm", "share_of_atoms": 0.333, "formation_energy_eV_per_atom": -0.632, "structure_is_from": "the Materials Project"}, {"formula": "Co3Pt", "space_group": "P6_3/mmc", "share_of_atoms": 0.267, "formation_energy_eV_per_atom": -0.117, "structure_is_from": "the Materials Project"}], "energy_above_that_mixture_meV_per_atom": 19}, "run_times": {"relaxation_and_ground_state": ["The learned potential PET-OMat, first guess at the structure, which DFT may not use (6 atoms): 7 s on 4 vCPUs (AMD EPYC).", "Our DFT code, r²SCAN single point, 15 runs: from 9 s (6 atoms, 588 k-points, light settings) to 33 s (12 atoms, 294 k-points, spin-polarised, light settings) on 4 vCPUs (AMD EPYC), summing to 4.8 min.", "Our DFT code, r²SCAN single point, 5 runs (spin-polarised): from 11 s (12 atoms, 288 k-points, light settings) to 30 s (24 atoms, 144 k-points, light settings) on 16 vCPUs (AMD EPYC), summing to 90 s.", "Our DFT code, r²SCAN relaxation, 4 runs (spin-polarised, 5 steps): from 10 s (6 atoms, 484 k-points) to 22 s (12 atoms, 242 k-points) on 16 vCPUs (AMD EPYC), summing to 60 s.", "Our DFT code, r²SCAN single point, 3 runs (12 atoms, spin-polarised): from 16 s (288 k-points, light settings) to 32 s (648 k-points) on 16 vCPUs (AMD EPYC), summing to 65 s.", "Our DFT code, r²SCAN relaxation (12 atoms, 648 k-points, spin-polarised, 4 steps): 2.4 min on 16 vCPUs (AMD EPYC).", "Our DFT code, r²SCAN single point with band energies (6 atoms, 1,296 k-points, bands at 255 k-points, spin-polarised): 19 s on 16 vCPUs (AMD EPYC).", "Our DFT code, r²SCAN single point with density of states (6 atoms, 363 k-points, 2,904-point k-mesh for the density of states, spin-polarised): 11 s on 16 vCPUs (AMD EPYC).", "Our DFT code, r²SCAN+SOC single point with density of states (6 atoms, 363 k-points, 2,904-point k-mesh for the density of states): 28 s on 16 vCPUs (AMD EPYC).", "Together these used 2.2 vCPU-hours."]}}